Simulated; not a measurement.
{"series": "Responses to fields and strains: Hf0.5Zr0.5O2 with 2n Fe on cation sites and n anion vacancies, in a cell of 32 formula units, stress-free", "what_changes": "the number n", "about": "These values are gathered from the members' own records, and the series may have further members that aren't given here. A pair of members is compared in the methods that have both. The methods disagree on it if two put it in opposite orders, each by more than any stated margin, and it's otherwise too close to tell if one is within that margin. Signs are counted likewise. A percentage is null where the mean size is within the margin. Agreement between methods doesn't show that they're right.", "quantities": [{"quantity": "the polar phase's mean static permittivity", "methods_and_checks": ["DFT, for one domain at 0 K, from structures that the learned potential PET-MAD proposed. Each functional has its own relaxations. Against measurements, the static permittivity of stress-free cells in r²SCAN+rVV10 had errors of −31 to +145% (8 values) in HfO2 and its alloys and −11 to +27% (6 values) in ZrO2 and its alloys."], "members": [{"member": "n = 0 (Hf16Zr16O64)", "r²SCAN+rVV10": 22.9, "r²SCAN": 23.6, "PBEsol": 24.2, "LDA": 22.7, "HSE06": 22.7}, {"member": "n = 1 (Hf15Zr15Fe2O63)", "r²SCAN+rVV10": 24.1, "r²SCAN": 24.6, "PBEsol": 25.9, "LDA": 24.6, "HSE06": 23.3}, {"member": "n = 2 (Hf14Zr14Fe4O62)", "r²SCAN+rVV10": 24.9, "r²SCAN": 25.4, "PBEsol": 27.2, "HSE06": 24.4}, {"member": "n = 3 (Hf13Zr13Fe6O61)", "note": "Its own record lists a doubt. In PBEsol the polar phase's gap is under 0.6 eV, where a functional's error in the gap can weigh heavily on the responses. In the polar phase the DFT code warned of lower_energy_magnetic_state.", "r²SCAN+rVV10": 24.3, "r²SCAN": 25.1, "PBEsol": 27.0, "HSE06": 24.1}], "agreement": {"margin": 0.2, "all methods": {"on_each_member's_sign": {"agree": 4, "disagree": 0}, "on_each_pair's_order": {"agree": 4, "disagree": 0, "too_close_to_tell": 2}}, "r²SCAN against r²SCAN+rVV10": {"on_each_member's_sign": {"agree": 4, "disagree": 0}, "on_each_pair's_order": {"agree": 5, "disagree": 0, "too_close_to_tell": 1}, "mean_difference": 0.625, "mean_absolute_difference_as_percent_of_the_mean_size": 2.6, "mean_absolute_difference_in_changes_between_members_as_percent_of_their_mean_size": 17.7}, "PBEsol against r²SCAN+rVV10": {"on_each_member's_sign": {"agree": 4, "disagree": 0}, "on_each_pair's_order": {"agree": 4, "disagree": 0, "too_close_to_tell": 2}, "mean_difference": 2.02, "mean_absolute_difference_as_percent_of_the_mean_size": 8.4, "mean_absolute_difference_in_changes_between_members_as_percent_of_their_mean_size": 75.8}, "HSE06 against r²SCAN+rVV10": {"on_each_member's_sign": {"agree": 4, "disagree": 0}, "on_each_pair's_order": {"agree": 5, "disagree": 0, "too_close_to_tell": 1}, "mean_difference": -0.425, "mean_absolute_difference_as_percent_of_the_mean_size": 1.8, "mean_absolute_difference_in_changes_between_members_as_percent_of_their_mean_size": 33.9}, "LDA against r²SCAN+rVV10": {"on_each_member's_sign": {"agree": 2, "disagree": 0}, "on_each_pair's_order": {"agree": 1, "disagree": 0}, "mean_difference": 0.15, "mean_absolute_difference_as_percent_of_the_mean_size": 1.5, "mean_absolute_difference_in_changes_between_members_as_percent_of_their_mean_size": 58.3}}}, {"quantity": "the polar phase's e33, in C/m²", "methods_and_checks": ["DFT, for one domain at 0 K, from structures that the learned potential PET-MAD proposed. Each functional has its own relaxations. Signs are for an axis along the polarisation, as counted from the fluorite structure. This quantity wasn't checked against measurements in HfO2 or ZrO2."], "members": [{"member": "n = 0 (Hf16Zr16O64)", "r²SCAN+rVV10": -1.52, "PBEsol": -1.44, "LDA": -1.61, "HSE06": -1.35}, {"member": "n = 1 (Hf15Zr15Fe2O63)", "r²SCAN+rVV10": -1.75, "r²SCAN": -1.56, "PBEsol": -1.74, "LDA": -1.91, "HSE06": -1.47}, {"member": "n = 2 (Hf14Zr14Fe4O62)", "r²SCAN": -1.42, "PBEsol": -1.4, "HSE06": -1.45}, {"member": "n = 3 (Hf13Zr13Fe6O61)", "note": "Its own record lists a doubt. In PBEsol the polar phase's gap is under 0.6 eV, where a functional's error in the gap can weigh heavily on the responses. In the polar phase the DFT code warned of lower_energy_magnetic_state.", "PBEsol": -1.55, "HSE06": -1.27}]}, {"quantity": "the polar phase's d33 with its plane clamped, in pm/V", "methods_and_checks": ["DFT, for one domain at 0 K, from structures that the learned potential PET-MAD proposed. Each functional has its own relaxations. Signs are for an axis along the polarisation, as counted from the fluorite structure. This quantity wasn't checked against measurements in HfO2 or ZrO2."], "members": [{"member": "n = 0 (Hf16Zr16O64)", "r²SCAN+rVV10": -3.88, "r²SCAN": -3.48, "PBEsol": -3.82, "LDA": -4.16, "HSE06": -3.32}, {"member": "n = 1 (Hf15Zr15Fe2O63)", "r²SCAN+rVV10": -4.7, "r²SCAN": -4.15, "PBEsol": -4.88, "LDA": -5.14}, {"member": "n = 2 (Hf14Zr14Fe4O62)", "r²SCAN": -3.93, "PBEsol": -4.1, "HSE06": -3.92}, {"member": "n = 3 (Hf13Zr13Fe6O61)", "note": "Its own record lists a doubt. In PBEsol the polar phase's gap is under 0.6 eV, where a functional's error in the gap can weigh heavily on the responses. In the polar phase the DFT code warned of lower_energy_magnetic_state.", "r²SCAN": -3.88, "PBEsol": -4.7, "HSE06": -3.45}]}, {"quantity": "the tetragonal phase's mean static permittivity", "methods_and_checks": ["DFT, for one domain at 0 K, from structures that the learned potential PET-MAD proposed. Each functional has its own relaxations. Against measurements, the static permittivity of stress-free cells in r²SCAN+rVV10 had errors of −31 to +145% (8 values) in HfO2 and its alloys and −11 to +27% (6 values) in ZrO2 and its alloys."], "members": [{"member": "n = 0 (Hf16Zr16O64)", "r²SCAN+rVV10": 60.2, "r²SCAN": 77.3, "PBEsol": 63.4, "LDA": 46.2, "HSE06": 62.9}, {"member": "n = 1 (Hf15Zr15Fe2O63)", "note": "In HSE06 the tetragonal cell has distorted with the cell's own period, and only 65% of the Hf and Zr that could have eight bonds keep them. That can halve its permittivity. The other methods are in a less distorted form. In r²SCAN+rVV10 the tetragonal cell would deform if it were wholly free, so its permittivity is only that of a held cell. The other methods weren't tested for that. The tetragonal phase's ions don't respond linearly to fields of ±1 MV/cm in r²SCAN+rVV10, so its linear values may hold only for much smaller ones.", "PBEsol": 50.3, "LDA": 48.8, "HSE06": 36.2}, {"member": "n = 2 (Hf14Zr14Fe4O62)", "note": "In every method the tetragonal cell has distorted with the cell's own period, and only 38% of the Hf and Zr that could have eight bonds keep them. That can halve its permittivity. In LDA the tetragonal phase's gap is under 0.6 eV, where a functional's error in the gap can weigh heavily on the responses.", "r²SCAN+rVV10": 26.2, "r²SCAN": 27.5, "PBEsol": 28.4, "LDA": 26.9, "HSE06": 27.0}, {"member": "n = 3 (Hf13Zr13Fe6O61)", "note": "In r²SCAN+rVV10, r²SCAN, PBEsol and HSE06 the tetragonal cell has distorted with the cell's own period, and only 55 to 74% of the Hf and Zr that could have eight bonds keep them. That can halve its permittivity. In PBEsol the tetragonal phase's gap is under 0.6 eV, where a functional's error in the gap can weigh heavily on the responses.", "r²SCAN+rVV10": 28.7, "r²SCAN": 29.6, "PBEsol": 33.8, "HSE06": 28.2}]}, {"quantity": "the monoclinic phase's mean static permittivity", "methods_and_checks": ["DFT, for one domain at 0 K, from structures that the learned potential PET-MAD proposed. Each functional has its own relaxations. Against measurements, the static permittivity of stress-free cells in r²SCAN+rVV10 had errors of −31 to +145% (8 values) in HfO2 and its alloys and −11 to +27% (6 values) in ZrO2 and its alloys."], "members": [{"member": "n = 0 (Hf16Zr16O64)", "r²SCAN+rVV10": 18.5, "r²SCAN": 18.8, "PBEsol": 19.4, "LDA": 18.5, "HSE06": 18.1}, {"member": "n = 1 (Hf15Zr15Fe2O63)", "r²SCAN+rVV10": 18.8, "r²SCAN": 19.2, "PBEsol": 20.0, "LDA": 19.1, "HSE06": 18.3}, {"member": "n = 2 (Hf14Zr14Fe4O62)", "note": "Its own record lists a doubt. In LDA the monoclinic phase's gap is under 0.6 eV, where a functional's error in the gap can weigh heavily on the responses.", "r²SCAN+rVV10": 18.9, "r²SCAN": 19.3, "PBEsol": 20.4, "LDA": 19.5, "HSE06": 18.3}, {"member": "n = 3 (Hf13Zr13Fe6O61)", "note": "Its own record lists a doubt. In PBEsol the monoclinic phase's gap is under 0.6 eV, where a functional's error in the gap can weigh heavily on the responses. In the monoclinic phase the DFT code warned of lower_energy_magnetic_state.", "r²SCAN+rVV10": 18.9, "r²SCAN": 19.2, "PBEsol": 20.4, "HSE06": 18.2}], "agreement": {"margin": 0.2, "all methods": {"on_each_member's_sign": {"agree": 4, "disagree": 0}, "on_each_pair's_order": {"agree": 0, "disagree": 0, "too_close_to_tell": 6}}, "r²SCAN against r²SCAN+rVV10": {"on_each_member's_sign": {"agree": 4, "disagree": 0}, "on_each_pair's_order": {"agree": 3, "disagree": 0, "too_close_to_tell": 3}, "mean_difference": 0.35, "mean_absolute_difference_as_percent_of_the_mean_size": 1.9, "mean_absolute_difference_in_changes_between_members_as_percent_of_their_mean_size": 30.8}, "PBEsol against r²SCAN+rVV10": {"on_each_member's_sign": {"agree": 4, "disagree": 0}, "on_each_pair's_order": {"agree": 3, "disagree": 0, "too_close_to_tell": 3}, "mean_difference": 1.27, "mean_absolute_difference_as_percent_of_the_mean_size": 6.8, "mean_absolute_difference_in_changes_between_members_as_percent_of_their_mean_size": 161.5}, "HSE06 against r²SCAN+rVV10": {"on_each_member's_sign": {"agree": 4, "disagree": 0}, "on_each_pair's_order": {"agree": 0, "disagree": 0, "too_close_to_tell": 6}, "mean_difference": -0.55, "mean_absolute_difference_as_percent_of_the_mean_size": 2.9, "mean_absolute_difference_in_changes_between_members_as_percent_of_their_mean_size": 76.9}, "LDA against r²SCAN+rVV10": {"on_each_member's_sign": {"agree": 3, "disagree": 0}, "on_each_pair's_order": {"agree": 2, "disagree": 0, "too_close_to_tell": 1}, "mean_difference": 0.3, "mean_absolute_difference_as_percent_of_the_mean_size": 1.6, "mean_absolute_difference_in_changes_between_members_as_percent_of_their_mean_size": 150.0}}}]}